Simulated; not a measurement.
{"formula": "AuSn2SeS3", "space_group": "R-3m", "property": "electric field gradients and quadrupole couplings", "method": {"name": "r²SCAN+rVV10", "program": "dft", "known_error": "These runs use's own PAW data, which differ from the ground state's."}, "notes": ["The gradients are for atoms at rest. Vzz is the tensor's principal value of largest size. A coupling is the size of eQVzz/h, for the isotope's tabulated quadrupole moment Q (Stone, IAEA, INDC(NDS)-0833, 2021). A site's number counts its element's sites in the structure's order.", "Spin–orbit coupling is left out, which can move the gradients at and beside Au and Sn. In our tests it moved some heavy elements' by next to nothing, and Bi's in Bi₂Se₃ by over half."], "caution": "The crystal's structure or ground state is in some doubt; see the notes after the results.", "structure": {"cell": {"a": 7.669, "c": 20.744}, "sites": [["Au", "6c", 0, 0, 0.4275], ["Sn", "3a", 0, 0, 0], ["Sn", "9d", 0.5, 0, 0.5], ["Se", "6c", 0, 0, 0.2448], ["S", "18h", 0.1551, 0.8449, 0.0966]], "relaxed_in": "r²SCAN+rVV10", "starting_structure": "a calculated one from the Alexandria database"}, "values": {"sites": {"Au": {"Vzz_1e21_V_per_m2": 42.2, "asymmetry": 0.0, "Vzz_axis": "along c", "isotope": "197Au", "quadrupole_coupling_size_MHz": 558, "highest_NQR_line_MHz": 279}, "Sn1": {"Vzz_1e21_V_per_m2": -5.55, "asymmetry": 0.0}, "Sn2": {"Vzz_1e21_V_per_m2": -1.61, "asymmetry": 0.31}, "Se": {"Vzz_1e21_V_per_m2": -8.3, "asymmetry": 0.0}, "S": {"Vzz_1e21_V_per_m2": -5.06, "asymmetry": 0.44, "isotope": "33S", "quadrupole_coupling_size_MHz": 8.49, "highest_NQR_line_MHz": 4.38}}}, "ground_state": {"method": "r²SCAN+rVV10", "program": "dft", "energy_above_hull_meV_per_atom": 98, "magnetic_order": "none"}, "notes_on_the_results": {"notes": ["By Löwdin's projections in the DFT code, Au's d orbitals hold 9.69 electrons, and dxy + dx²−y² − (dxz + dyz)/2 − dz² is −0.08, with z along the axis of Vzz. These counts move charge from anions to cations, so they compare only between sites with like neighbours, and to about 0.03 electron. A positive imbalance makes Vzz more positive, but uneven p orbitals, which aren't counted, often outweigh it.", "The gradient at Au is less sure than the known error says. Those of linear gold(I) were 11 to 38% too small, and those of square-planar gold(III) up to 1.9 mm/s off, most of all where the measured one is near zero.", "The remaining notes are on the crystal's structure and ground state.", "In r²SCAN+rVV10, a gap as narrow as this crystal's is often half the real one, or less."]}, "run_times": {"this_property": ["r²SCAN+rVV10 single point with electric field gradients (14 atoms, 675 k-points): 3.1 min on 4 vCPUs (Intel Xeon).", "r²SCAN+rVV10 single point with electric field gradients on a coarser k-mesh as a check (14 atoms, 320 k-points): 42 s on 4 vCPUs (Intel Xeon).", "r²SCAN+rVV10 single point (14 atoms, 320 k-points): 18 s on 16 vCPUs (AMD EPYC).", "Together these used 20 vCPU-minutes."]}}